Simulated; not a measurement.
{"material": "amorphous SiO₂/largely crystalline HfO₂ with an oxide layer of 50% Sm and 50% Te", "family": "dipole layers between amorphous silica and largely crystalline hafnia", "design": {"dopant": "Sm", "codopant": "Te", "share": 50}, "added_cations_1e14_per_cm2": {"Sm": 3.63, "Te": 3.63}, "method": "Learned potentials made this structure. NEP89 quenched the two films, and PET-MAD relaxed them, and then, with every mass set to 25 u, melted the middle of the stack at 5000 K, held it at 3200 K for 4.5 ps, cooled it to 1400 K in 9 ps and then to 100 K, and relaxed it. r²SCAN in our DFT code at 500 eV (PAW, Γ point, dipole correction) then relaxed it for up to 12 steps, towards 0.12 eV/Å. Atoms tagged 0 stayed where the potentials put them, and those tagged 2 moved as one body. The undoped stacks' and crystalline oxides' values were calculated beforehand in our DFT code, with the same PAW files. A threshold shift is the vacuum step of a blank, which is the same stack with a layer of HfO₂, less this stack's. The learned potential is poor for open 4f shells, so it melted Y in place of Sm, and only the DFT relaxation tells the two apart. There Sm is trivalent, with its 4f electrons held in the core, so their levels are left out of the gap.", "check_against_measurements": "This method missed its check: for six elements, differences between mean shifts were 0.32 V off, where 0.25 was allowed and predicting no change gives 0.44. That supports a large change's direction, and not its size. The other quantities are unchecked. No measured shift was compared for Sm. No measured shift was compared for Te.", "limits": "There is no silicon channel, gate metal or fixed charge, and the layer was put at the interface by hand. The potentials have no explicit long-range electrostatics. PET-MAD's energies favour large dipoles more than r²SCAN's do, so it probably exaggerates differences between layers. The slab's free faces can set its gap. The melt's height is fixed by an assumed volume for each oxide, which the added thickness mostly repeats.", "note": "This is one small glass. Its step scatters from glass to glass by 0.6 to 1.2 V, depending on the layer, so only the mean of many is a prediction. A state's shares are as our DFT code divides it among the atoms, and another division would give other shares.", "caution": "Some of these results are doubtful; see the notes after them.", "zero_of_the_shifts": "The blank only adds HfO₂ to HfO₂, which should shift nothing, yet its vacuum step lies 0.26 ± 0.05 V from that of the stack with no layer, for an unknown cause. So the zero of these shifts is unsure by about that much, and those from the blank were mostly more negative than the measured ones.", "threshold_shift_of_all_cells_V": {"mean": -0.492, "standard_error": 0.078, "cells": 128, "mean_from_the_stack_with_no_layer": -0.228}, "r2SCAN": {"vacuum_step_hafnia_less_silica_eV": -0.679, "slab_gap_eV": 3.171, "highest_filled_state_shares": {"O": 0.95, "Si": 0.0, "Hf": 0.05, "Sm": 0.0, "Te": 0.0}, "lowest_empty_state_shares": {"O": 0.44, "Si": 0.0, "Hf": 0.05, "Sm": 0.01, "Te": 0.5}, "threshold_shift_V": -1.016, "largest_force_left_eV_per_angstrom": 0.107, "dopants": {"Sm": {"effective_coordination_number": 5.62, "oxygen_bond_angstrom": 2.352, "share_of_its_oxygens_on_Si": 0.3, "share_of_its_oxygens_on_Hf": 0.61}, "Te": {"effective_coordination_number": 2.95, "oxygen_bond_angstrom": 1.877, "share_of_its_oxygens_on_Si": 0.08, "share_of_its_oxygens_on_Hf": 0.67}}, "Si_O_Si_bridges": 45, "oxygens_on_one_Si": 6, "O_O_bonds": 0}, "structure_from_the_learned_potentials": {"cell_angstrom": [10.5, 10.5, 30.0], "elements": "O O O O O Si Si O O O O O O O Si O O Si O O O Si Si Si Si O O Si O O O Si O Si O O O O O O O Si O O O Si O Si O O Si Si O O Si O Si O O Si Si O O O Si O Si O O Si O Si O O O O Hf Hf O Hf Hf O O O O O O O O Hf O O Hf Hf O Hf O Hf Hf O O O Hf O Hf Hf O Hf O Hf O O O O Hf O Hf Hf O Hf O Hf O Hf O O O O O O O O O O O O O O O Hf Hf Hf O O O Sm Sm O O O O Sm O O O O Te O Te O Te O O O Te Sm", "tags": "0001000011000001111000010111010011111001001001101011111011010011100111102112122122111112222121222111112112221121221212221112111222121122212121121111111111111111111111", "positions_angstrom": [[8.595, 2.858, 5.326], [7.49, 2.323, 7.636], [4.572, 2.184, 7.921], [4.69, 6.668, 11.99], [8.938, 7.068, 8.578], [7.246, 3.088, 6.227], [4.482, 1.883, 6.331], [7.182, 4.684, 6.51], [7.06, 3.213, 11.556], [5.721, 1.374, 10.185], [0.291, 10.341, 7.991], [3.583, 8.041, 5.874], [9.866, 8.601, 6.284], [5.073, 6.066, 6.438], [10.054, 2.414, 5.928], [9.544, 3.954, 12.183], [1.991, 6.353, 11.959], [4.281, 1.685, 9.47], [3.22, 0.479, 9.804], [5.875, 2.416, 5.647], [7.478, 7.368, 6.476], [3.532, 6.531, 6.478], [8.811, 2.454, 8.558], [4.67, 8.299, 12.059], [6.568, 6.095, 7.013], [8.841, 3.66, 9.59], [8.794, 6.855, 16.374], [3.41, 2.778, 11.989], [2.935, 6.519, 7.999], [3.47, 5.28, 10.068], [10.207, 0.818, 5.59], [3.209, 9.513, 6.462], [4.796, 2.111, 12.534], [9.036, 8.482, 11.296], [2.546, 10.002, 15.13], [4.528, 8.223, 15.586], [8.969, 1.134, 9.457], [2.65, 5.409, 5.664], [6.499, 6.269, 8.634], [3.582, 2.844, 10.364], [4.184, 0.282, 6.086], [2.167, 3.931, 6.206], [1.864, 8.443, 10.23], [8.343, 9.506, 8.103], [10.048, 2.59, 7.538], [7.73, 6.665, 9.633], [2.033, 2.134, 17.51], [9.527, 10.202, 9.0], [7.895, 5.575, 10.792], [0.786, 3.398, 5.502], [3.478, 5.694, 11.62], [3.246, 8.541, 14.686], [9.881, 9.49, 10.366], [4.373, 8.82, 10.553], [1.097, 7.104, 10.771], [2.064, 4.099, 7.84], [3.115, 9.361, 9.666], [3.471, 8.694, 13.09], [1.741, 9.798, 5.866], [8.38, 4.06, 11.097], [8.673, 8.107, 7.308], [3.147, 9.31, 8.064], [10.155, 7.302, 11.466], [6.007, 8.876, 12.692], [7.215, 9.836, 13.19], [3.262, 2.797, 5.801], [2.335, 5.307, 8.911], [7.668, 8.017, 10.543], [7.045, 0.782, 12.483], [6.18, 1.868, 11.679], [8.604, 9.196, 12.649], [0.245, 10.005, 6.4], [3.985, 2.721, 24.607], [7.529, 4.511, 18.927], [7.178, 6.401, 14.33], [1.543, 2.72, 24.668], [9.126, 0.981, 20.51], [2.692, 4.47, 24.242], [9.193, 7.97, 22.653], [1.072, 2.886, 19.202], [0.104, 6.219, 23.143], [9.233, 9.725, 24.604], [5.063, 6.225, 20.91], [2.29, 7.298, 15.137], [7.821, 2.652, 20.627], [5.2, 0.989, 19.132], [7.822, 0.939, 18.739], [9.233, 2.724, 24.606], [6.791, 2.722, 24.661], [2.691, 0.97, 24.241], [6.472, 0.972, 22.842], [7.802, 6.23, 20.745], [7.938, 4.471, 24.235], [3.688, 4.508, 20.531], [1.543, 9.718, 24.666], [0.106, 2.722, 23.137], [9.195, 0.978, 22.65], [3.874, 0.976, 20.61], [3.656, 7.986, 20.492], [6.432, 2.403, 17.051], [2.531, 6.266, 20.832], [5.029, 8.071, 19.052], [2.692, 7.968, 24.243], [2.338, 4.571, 18.991], [0.326, 7.19, 15.822], [5.354, 6.222, 23.133], [6.468, 4.472, 22.844], [7.939, 7.971, 24.235], [0.028, 1.095, 18.993], [6.319, 2.846, 19.226], [3.945, 0.972, 22.656], [10.256, 7.813, 19.044], [6.792, 6.222, 24.659], [3.985, 9.724, 24.613], [8.915, 7.953, 20.521], [3.943, 7.976, 22.656], [1.063, 6.189, 19.323], [7.942, 0.972, 24.233], [1.22, 0.971, 22.852], [0.107, 9.719, 23.137], [5.014, 4.442, 19.024], [8.897, 4.481, 20.518], [5.103, 9.697, 21.05], [5.354, 2.722, 23.134], [2.461, 7.713, 18.761], [5.818, 6.362, 17.209], [2.593, 2.548, 20.486], [1.218, 4.472, 22.856], [1.545, 6.219, 24.674], [3.988, 6.222, 24.61], [10.344, 9.724, 20.955], [6.793, 9.722, 24.661], [1.146, 6.174, 17.199], [10.136, 5.715, 14.488], [9.19, 4.478, 22.651], [3.941, 4.476, 22.653], [9.233, 6.221, 24.615], [10.282, 4.454, 19.026], [1.22, 7.966, 22.854], [6.343, 9.665, 19.356], [5.354, 9.723, 23.138], [6.346, 6.222, 19.194], [10.31, 6.174, 21.015], [6.47, 7.973, 22.844], [6.452, 9.935, 17.217], [6.663, 7.989, 16.048], [3.559, 6.482, 17.008], [2.687, 9.889, 20.272], [3.449, 4.491, 16.183], [5.106, 2.79, 21.005], [7.841, 9.796, 20.701], [0.907, 4.172, 13.163], [10.362, 2.737, 20.997], [7.52, 7.981, 18.922], [3.426, 4.368, 12.542], [0.224, 8.699, 14.175], [0.642, 10.235, 15.086], [1.996, 2.324, 12.526], [7.544, 0.929, 16.808], [1.005, 5.92, 9.635], [2.8, 2.784, 15.895], [0.374, 9.238, 16.697], [1.153, 3.257, 15.11], [7.29, 9.882, 14.782], [8.369, 5.352, 15.244], [0.985, 9.578, 18.963]]}, "structure_after_r2SCAN": {"cell_angstrom": [10.5, 10.5, 30.0], "elements": "O O O O O Si Si O O O O O O O Si O O Si O O O Si Si Si Si O O Si O O O Si O Si O O O O O O O Si O O O Si O Si O O Si Si O O Si O Si O O Si Si O O O Si O Si O O Si O Si O O O O Hf Hf O Hf Hf O O O O O O O O Hf O O Hf Hf O Hf O Hf Hf O O O Hf O Hf Hf O Hf O Hf O O O O Hf O Hf Hf O Hf O Hf O Hf O O O O O O O O O O O O O O O Hf Hf Hf O O O Sm Sm O O O O Sm O O O O Te O Te O Te O O O Te Sm", "tags": "0001000011000001111000010111010011111001001001101011111011010011100111102112122122111112222121222111112112221121221212221112111222121122212121121111111111111111111111", "positions_angstrom": [[8.595, 2.858, 5.326], [7.49, 2.323, 7.636], [4.572, 2.184, 7.921], [4.721, 6.704, 11.977], [8.938, 7.068, 8.578], [7.246, 3.088, 6.227], [4.482, 1.883, 6.331], [7.182, 4.684, 6.51], [7.023, 3.255, 11.505], [5.718, 1.375, 10.153], [0.291, 10.341, 7.991], [3.583, 8.041, 5.874], [9.866, 8.601, 6.284], [5.073, 6.066, 6.438], [10.054, 2.414, 5.928], [9.522, 3.939, 12.185], [2.029, 6.35, 11.963], [4.27, 1.688, 9.47], [3.215, 0.478, 9.805], [5.875, 2.416, 5.647], [7.478, 7.368, 6.476], [3.532, 6.531, 6.478], [8.811, 2.454, 8.558], [4.716, 8.339, 12.044], [6.568, 6.095, 7.013], [8.841, 3.666, 9.58], [8.817, 7.185, 16.422], [3.447, 2.788, 12.011], [2.935, 6.519, 7.999], [3.478, 5.28, 10.064], [10.207, 0.818, 5.59], [3.209, 9.513, 6.462], [4.83, 2.088, 12.522], [9.059, 8.474, 11.292], [2.516, 10.196, 14.953], [4.507, 8.5, 15.606], [8.968, 1.134, 9.455], [2.65, 5.409, 5.664], [6.499, 6.269, 8.634], [3.573, 2.836, 10.378], [4.184, 0.282, 6.086], [2.167, 3.931, 6.206], [1.897, 8.436, 10.237], [8.343, 9.506, 8.103], [10.048, 2.59, 7.538], [7.732, 6.672, 9.633], [2.108, 2.403, 17.707], [9.527, 10.202, 9.0], [7.915, 5.59, 10.792], [0.786, 3.398, 5.502], [3.524, 5.707, 11.616], [3.253, 8.712, 14.645], [9.903, 9.476, 10.351], [4.421, 8.827, 10.519], [1.129, 7.103, 10.782], [2.064, 4.099, 7.84], [3.14, 9.359, 9.666], [3.503, 8.756, 13.04], [1.741, 9.798, 5.866], [8.373, 4.066, 11.086], [8.673, 8.107, 7.308], [3.147, 9.31, 8.064], [10.182, 7.298, 11.465], [6.04, 8.944, 12.678], [7.266, 9.902, 13.152], [3.262, 2.797, 5.801], [2.335, 5.307, 8.911], [7.683, 8.023, 10.54], [7.133, 0.808, 12.357], [6.196, 1.878, 11.633], [8.635, 9.206, 12.631], [0.245, 10.005, 6.4], [3.941, 3.23, 24.622], [7.486, 5.001, 18.989], [7.196, 6.702, 14.391], [1.5, 3.229, 24.683], [9.08, 1.471, 20.532], [2.649, 4.978, 24.257], [9.149, 8.478, 22.668], [1.026, 3.378, 19.25], [0.06, 6.728, 23.158], [9.19, 10.234, 24.618], [5.017, 6.729, 20.934], [2.298, 7.471, 15.105], [7.778, 3.134, 20.642], [5.158, 1.501, 19.165], [7.772, 1.394, 18.736], [9.189, 3.233, 24.621], [6.748, 3.231, 24.675], [2.648, 1.478, 24.256], [6.429, 1.481, 22.857], [7.777, 6.77, 20.742], [7.895, 4.98, 24.25], [3.627, 5.008, 20.566], [1.499, 10.227, 24.681], [0.062, 3.23, 23.152], [9.152, 1.487, 22.665], [3.81, 1.473, 20.63], [3.615, 8.472, 20.494], [6.394, 2.953, 17.108], [2.477, 6.754, 20.856], [5.013, 8.547, 19.051], [2.648, 8.477, 24.258], [2.307, 5.065, 18.975], [0.302, 7.469, 15.743], [5.31, 6.731, 23.148], [6.425, 4.981, 22.858], [7.896, 8.48, 24.25], [-0.085, 1.654, 18.984], [6.259, 3.361, 19.281], [3.901, 1.481, 22.671], [10.223, 8.326, 19.028], [6.749, 6.731, 24.674], [3.942, 10.233, 24.628], [8.896, 8.487, 20.515], [3.9, 8.484, 22.671], [1.012, 6.698, 19.333], [7.898, 1.481, 24.248], [1.177, 1.48, 22.867], [0.064, 10.228, 23.152], [4.944, 4.957, 19.046], [8.866, 4.986, 20.543], [5.054, 10.201, 21.05], [5.311, 3.23, 23.149], [2.447, 8.162, 18.771], [5.872, 6.662, 17.248], [2.54, 3.065, 20.541], [1.175, 4.981, 22.871], [1.501, 6.728, 24.689], [3.944, 6.731, 24.625], [10.293, 10.237, 20.933], [6.749, 10.231, 24.676], [1.086, 6.6, 17.221], [10.084, 5.835, 14.602], [9.146, 4.986, 22.666], [3.897, 4.984, 22.668], [9.19, 6.73, 24.63], [10.24, 4.944, 19.049], [1.177, 8.475, 22.869], [6.277, 10.172, 19.361], [5.31, 10.231, 23.152], [6.321, 6.722, 19.244], [10.267, 6.688, 21.022], [6.426, 8.482, 22.859], [6.311, 10.517, 17.185], [6.704, 8.433, 16.202], [3.542, 6.639, 17.059], [2.646, 10.379, 20.269], [3.282, 4.638, 16.088], [5.054, 3.301, 21.022], [7.773, 10.289, 20.705], [0.889, 4.237, 13.249], [10.324, 3.244, 21.013], [7.488, 8.51, 18.844], [3.519, 4.381, 12.533], [0.319, 8.791, 13.976], [0.627, 10.415, 14.753], [2.046, 2.354, 12.6], [7.46, 1.465, 16.853], [1.015, 5.923, 9.641], [2.804, 2.861, 16.011], [0.297, 9.606, 16.451], [1.12, 3.126, 15.21], [7.385, 10.095, 14.721], [8.288, 5.662, 15.397], [0.983, 10.121, 18.8]]}, "notes_on_the_results": {"known_limit": "Where our DFT code holds a lanthanide's 4f shell in the core, it uses pslibrary's PAW files with an added f projector. That projector was set by agreement with VASP, so a repeat in VASP isn't wholly independent. "}, "run_times": ["melt and quench of 2 cells with the learned potential PET-MAD, 64 runs (166 atoms): 2,149 to 7,914 s each on 4 vCPUs (AMD EPYC, Intel Xeon).", "r²SCAN relaxation in our DFT code, 128 runs (166 atoms): 129 to 959 s each on 16 vCPUs (AMD EPYC, Intel Xeon).", "HSE06 single point in our DFT code, 4 runs (166 atoms): 522 to 1,186 s each on 16 vCPUs (AMD EPYC, Intel Xeon)."]}